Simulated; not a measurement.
{"formula": "CsPb2ScBr8", "space_group": "P-1", "property": "electric field gradients and quadrupole couplings", "method": {"name": "r²SCAN+rVV10", "program": "dft", "known_error": "In our tests on 74 crystals, 83 quadrupole couplings of various elements lay typically 10% from the measured ones, and within 25% four times in five, though small ones can be far off."}, "notes": ["The gradients are for atoms at rest. Vzz is the tensor's principal value of largest size. A coupling is the size of eQVzz/h, for the isotope's tabulated quadrupole moment Q (Stone, IAEA, INDC(NDS)-0833, 2021). A site's number counts its element's sites in the structure's order.", "Spin–orbit coupling is left out, which can move the gradients at and beside Pb. In our tests it moved some heavy elements' by next to nothing, and Bi's in Bi₂Se₃ by over half.", "We haven't compared a gradient at Pb with measurement, so the known error doesn't cover it.", "The remaining notes are on the crystal's structure and ground state.", "The gap of a halide in r²SCAN+rVV10 is typically 25 to 35% too narrow, by our tests.", "With spin–orbit coupling a gap in r²SCAN+rVV10 is usually too narrow, so it needn't be nearer the real one than the gap without."], "caution": "Some of these results are doubtful; see the notes after them.", "structure": {"cell": {"a": 6.875, "b": 7.35, "c": 8.463, "alpha": 91.44, "beta": 73.61, "gamma": 92.04}, "sites": [["Cs", "1a", 0, 0, 0], ["Pb", "2i", 0.4755, 0.453, 0.265], ["Sc", "1f", 0.5, 0, 0.5], ["Br", "2i", 0.2268, 0.5558, 0.0493], ["Br", "2i", 0.2121, 0.7431, 0.5874], ["Br", "2i", 0.2399, 0.2524, 0.6383], ["Br", "2i", 0.4072, 0.0502, 0.2202]], "relaxed_in": "r²SCAN+rVV10", "starting_structure": "a calculated one from the Alexandria database"}, "values": {"sites": {"Cs": {"Vzz_1e21_V_per_m2": -3.86, "asymmetry": 0.77, "isotope": "133Cs", "quadrupole_coupling_size_MHz": 0.32, "highest_NQR_line_MHz": 0.064}, "Pb": {"Vzz_1e21_V_per_m2": -10.6, "asymmetry": 0.6}, "Sc": {"Vzz_1e21_V_per_m2": 0.57, "asymmetry": 0.46, "isotope": "45Sc", "quadrupole_coupling_size_MHz": 3.02, "highest_NQR_line_MHz": 0.633}, "Br1": {"Vzz_1e21_V_per_m2": 14.8, "asymmetry": 0.91, "Vzz_axis": "at 24° to its shortest bond (to Pb)", "isotope": "79Br", "quadrupole_coupling_size_MHz": 110, "highest_NQR_line_MHz": 62.3}, "Br2": {"Vzz_1e21_V_per_m2": -5.21, "asymmetry": 0.91, "Vzz_axis": "at 89° to its shortest bond (to Sc)", "isotope": "79Br", "quadrupole_coupling_size_MHz": 38.9, "highest_NQR_line_MHz": 22.0}, "Br3": {"Vzz_1e21_V_per_m2": -5.89, "asymmetry": 0.86, "Vzz_axis": "at 84° to its shortest bond (to Sc)", "isotope": "79Br", "quadrupole_coupling_size_MHz": 44.0, "highest_NQR_line_MHz": 24.5}, "Br4": {"Vzz_1e21_V_per_m2": -13.2, "asymmetry": 0.23, "Vzz_axis": "at 84° to its shortest bond (to Sc)", "isotope": "79Br", "quadrupole_coupling_size_MHz": 98.6, "highest_NQR_line_MHz": 49.7}}}, "ground_state": {"method": "r²SCAN+rVV10", "program": "dft", "energy_above_hull_meV_per_atom": 30, "magnetic_order": "none"}, "notes_on_the_results": {"notes": ["By Löwdin's projections, Br1's p orbital along the axis of Vzz holds 1.69 electrons, and the two across it 1.84 each on average; Br3's p orbital along the axis of Vzz holds 1.83 electrons, and the two across it 1.78 each on average; Br4's p orbital along the axis of Vzz holds 1.88 electrons, and the two across it 1.76 each on average. These counts move charge from anions to cations, so they compare only between sites with like neighbours, and to about 0.03 electron. In our tests an imbalance of under 0.2 electron followed the gradient poorly.", "Where the asymmetry is near 1, Vzz's sign and axis say little."]}, "run_times": {"this_property": ["r²SCAN+rVV10 single point with electric field gradients (12 atoms, 96 k-points): 22 s on 16 vCPUs (Intel Xeon).", "r²SCAN+rVV10 single point (12 atoms, 96 k-points): 11 s on 16 vCPUs (AMD EPYC).", "Together these used 8.8 vCPU-minutes."]}}